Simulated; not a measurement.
{"formula": "CaFe3Ti4O12", "space_group": "Im-3", "property": "pair of antisites", "of": {"defect": "Fe and Ti on each other's sites", "charge": 0}, "method": {"name": "r²SCAN+U (U = 2.5 eV on Fe and 1.4 eV on Ti) supercell, relaxed in a fixed cell", "program": "dft", "known_error": "It wasn't checked against measurement; in our tests larger cells changed it by up to 0.52 eV, and may change it by more where the two atoms aren't neighbours or leave their sites."}, "notes": ["Two nearby atoms of unlike elements, from among Ca, Fe and Ti, were exchanged in a ferromagnetic supercell of 80 atoms that repeats every 10.6 Å, and all atoms were relaxed in the fixed cell.", "Only the neutral defect was calculated, though in a crystal with a gap a charged one may cost less.", "The remaining notes are on the crystal's structure and ground state.", "The measured crystal that matches it was made under high pressure, and may be only metastable at normal pressure.", "In our tests on oxides, the gap in r²SCAN with a U missed measured ones by 0.5 eV on average, and was about as often too wide as too narrow.", "r²SCAN+U can choose the wrong magnetic order, or give one to a crystal that really has none."], "caution": "Some of these results are doubtful; see the notes after them.", "structure": {"cell": {"a": 7.48}, "sites": [["Ca", "2a", 0, 0, 0], ["Fe", "6b", 0, 0.5, 0.5], ["Ti", "8c", 0.25, 0.25, 0.25], ["O", "24g", 0, 0.1882, 0.2986]], "relaxed_in": "r²SCAN+U (U = 2.5 eV on Fe and 1.4 eV on Ti)", "starting_structure": "a measured one from the Crystallography Open Database"}, "values": {"energy_to_exchange_two_nearby_atoms_eV": 0.96}, "ground_state": {"method": "r²SCAN+U", "program": "dft", "energy_above_hull_meV_per_atom": 29, "magnetic_order": "ferromagnetic", "kind_of_order_is_decided_in_this_method": false}, "notes_on_the_results": {"notes": ["The cheapest pair is Fe–Ti (3.24 Å), whose exchange takes 0.96 eV.", "The mean distance to the atoms that were nearest to each site goes from 2.06 to 2.00 Å with Ti on Fe's site (4 O) and from 1.96 to 2.08 Å with Fe on Ti's site (6 O). The distances that shorten by 0.4 Å or more, to under 3.6 Å, are 1 O–Ti from 2.78 to 1.99 Å, 1 O–Ti from 2.78 to 2.11 Å, 1 Fe–Ti from 3.74 to 3.22 Å, 1 Fe–O from 2.78 to 2.37 Å and 1 O–O from 3.01 to 2.59 Å. One Ti atom moves by 0.6 Å.", "The exchanged atoms' moments: Fe +3.4 μB, against +3.4 on its own site. Each is counted in a sphere whose size follows the atom's shortest bond, so part of a change can come from that. The crystal's gap in r²SCAN+U is 1.55 eV, and the swap leaves 1.0 electrons in it, about 0.6 eV above the valence band.", "With a U, electrons can settle in several states. Those beside the swap weren't fully searched, and no start moved an electron between atoms, so a lower state may have been missed.", "The swap is set against the supercell relaxed without it, which lies 0.04 eV under the undistorted crystal. A learned potential (PET-OMat) gave DFT its first guesses. It finds the crystal itself ready to distort, as DFT does, so it didn't look for other minima, and one may be lower. Also relaxed: Ca–Fe (3.74 Å), 0.66 eV higher. A further pair was relaxed only with that potential, which puts Ca–Ti (3.24 Å) higher, though it can misrank them.", "The remaining notes are on the crystal's structure and ground state.", "The magnetic order is undecided, since the lowest states are too close to rank with confidence.", "The gap depends on the order: in r²SCAN+U and on the same k-points, another state, with opposed spins and no net moment, has a gap that is 0.12 eV wider."]}, "run_times": {"this_property": ["The learned potential PET-OMat, relaxations of a supercell with an antisite pair (80 atoms, 3 defect positions): 2.1 min on 16 vCPUs (AMD EPYC).", "r²SCAN+U relaxation in a fixed cell, 4 runs (80 atoms, 2×2×2 k-mesh, spin-polarised): from 48 s (3 steps) to 4.4 min (9 steps) on 16 vCPUs (AMD EPYC), summing to 9.0 min.", "r²SCAN+U single point, 6 runs (80 atoms, spin-polarised): from 68 s (2×2×2 k-mesh) to 3.4 min (3×3×3 k-mesh) on 16 vCPUs (AMD EPYC), summing to 10 min.", "r²SCAN+U single point, 2 runs (20 atoms, spin-polarised): 6 s (32 k-points) and 23 s (108 k-points) on 4 vCPUs (Intel Xeon).", "Together these used 5.7 vCPU-hours.", "Its runs, timed or not, include those on the perfect crystal."]}}